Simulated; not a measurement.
{"formula": "K3YF6", "space_group": "P2_1/c", "property": "the optical frequencies, with the atoms that move in each", "method": {"name": "lattice dynamics at Γ, starting from the crystal as relaxed in BLYP", "program": "our DFT code", "run_in": "BLYP", "as_run": ["Our DFT code calculated the vibrations at Γ by perturbation theory in BLYP, for the relaxed crystal."], "in_general": "The harmonic frequencies at the zone centre of the primitive cell are calculated in the ground state's own method and magnetic order, for a metal or an insulator. They leave out the longitudinal shift, anharmonicity and the rest of the zone, so they can't show that a crystal is stable. Against 15 or more crystals' measurements, r²SCAN's and HSE06's highest frequency was typically 2 or 3% off, more if soft. Our DFT code gives the force constants, or VASP the forces on displaced atoms, from which our own scripts take them. The scripts impose the crystal's symmetry and the acoustic sum rule, and find the modes."}, "notes": ["Our DFT code calculated the vibrations at Γ by perturbation theory in BLYP, for the relaxed crystal."], "structure": {"cell": {"a": 6.453, "b": 6.687, "c": 11.211, "beta": 124.31}, "sites": [["K", "2a", 0, 0, 0], ["K", "4e", 0.2251, 0.0484, 0.7407], ["Y", "2d", 0.5, 0, 0.5], ["F", "4e", 0.1749, 0.1767, 0.4533], ["F", "4e", 0.2534, 0.7337, 0.4227], ["F", "4e", 0.395, 0.0653, 0.2794]], "relaxed_in": "BLYP", "starting_structure": "a calculated one from the Materials Project"}, "values": {"lowest_optical_vibration_at_Γ_in_cm⁻¹": 31, "highest_vibration_at_Γ_without_the_longitudinal_shift_in_cm⁻¹": 436}, "notes_on_the_results": {"notes": ["Optical vibrations at Γ in cm⁻¹, each with the element that has the largest share of its kinetic energy: 31 (63% F), 31 (59% F), 37 (54% F), 54 (82% F), 62 (79% F), 71 (69% K), 78 (40% K), 78 (43% K), 88 (75% K), 89 (68% F), 91 (68% K), 95 (93% K), 96 (84% F), 99 (47% F), 100 (65% F), 103 (89% K), 103 (69% K), 118 (83% K), 120 (76% F), 121 (54% K), 130 (52% F), 132 (79% K), 132 (79% K), 134 (73% K), 139 (50% K), 140 (60% F), 144 (53% F), 148 (53% F), 151 (48% F), 154 (58% K), 159 (52% F), 162 (45% F), 176 (69% F), 184 (95% F), 184 (70% F), 189 (66% F), 202 (99% F), 206 (56% F), 207 (88% F), 210 (100% F), 212 (98% F), 216 (68% F), 217 (58% F), 228 (79% F), 230 (99% F), 334 (100% F), 343 (100% F), 345 (100% F), 346 (74% F), 350 (73% F), 354 (73% F), 368 (72% F), 369 (99% F), 372 (73% F), 386 (68% F), 434 (100% F), 436 (100% F). In a polar crystal these are the transverse frequencies.", "Each element's frequency in cm⁻¹, if one of its atoms moved in every primitive cell, all in step, with the other atoms held, as a root mean square over sites and directions: K 121, Y 222 and F 238. The root mean square of all the frequencies at Γ, with the three acoustic ones as zero, is 208 cm⁻¹."]}, "run_times": {"this_calculation": ["Our DFT code, BLYP DFPT Γ-point phonons with their ground state (20 atoms, 24 k-points): 18 s on 16 vCPUs (AMD EPYC)."]}}